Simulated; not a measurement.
{"formula": "RuAgAs", "space_group": "P4/nmm", "property": "relaxed structure and formation energy", "method": {"name": "r²SCAN", "program": "dft", "known_error": "On compounds other than oxides and halides in our tests, it missed measured formation enthalpies by 0.06 eV per atom and volumes by 1.6% on average. Its competing phases and elements may have used any of our builds. Put on one zero, their energies agreed within 0.13 meV per atom in nine of ten, but about one magnetic run in fifty ended in another state."}, "notes": ["A learned potential took the relaxation's first steps, and DFT finished it. No distortion of lower symmetry was looked for, except any that an order of spins or orbitals brings, so the crystal may be unstable against one.", "The hull is built from a list of measured and predicted phases of these elements, in the same method. Most of those were relaxed by a learned potential and then loosely by DFT, which in a few left the potential's cell as it was.", "In our tests the cohesive energies of 22 transition metals missed by 0.4 eV per atom on average, and a compound carries its elements' errors in proportion.", "The states at the Fermi level are averaged over about 0.1 eV.", "The formation energy is relative to hcp Ru, fcc Ag and black As (not its usual form).", "Our list of phases has no other structure of this formula, so none was compared."], "structure": {"origin_choice": 2, "cell": {"a": 4.095, "c": 6.064}, "sites": [["Ru", "2a", 0.75, 0.25, 0], ["Ag", "2c", 0.25, 0.25, 0.3543], ["As", "2c", 0.25, 0.25, 0.7799]], "relaxed_in": "r²SCAN", "before_relaxation": {"source": "a calculated one from the Alexandria database", "space_group": "P4/nmm", "origin_choice": 2, "cell": {"a": 4.123, "c": 6.123}, "sites": [["Ru", "2a", 0.75, 0.25, 0], ["Ag", "2c", 0.25, 0.25, 0.353], ["As", "2c", 0.25, 0.25, 0.778]]}}, "values": {"formation_energy_eV_per_atom": -0.142, "energy_above_hull_meV_per_atom": 83, "cohesive_energy_eV_per_atom": 4.15, "band_gap_eV": 0.0, "states_at_fermi_level_per_eV_per_atom": 0.21, "unenhanced_sommerfeld_coefficient_mJ_per_K2_per_mol_of_atoms": 0.5, "density_g_per_cm3": 9.27, "volume_Å3_per_atom": 16.95, "magnetic_order": "none", "dimensions_of_bonding": 3, "is_polar": false, "nearest_neighbours_Å": {"Ru–As": 2.44, "Ag–As": 2.58}, "neighbours": {"Ru": "4 As at 2.44 Å, 4 Ru at 2.90 Å and 4 Ag at 2.97 Å [RuAs₄ tetrahedron, angles 107 to 114°]", "Ag": "5 As (1 at 2.58 and 4 at 3.01 Å) and 4 Ru at 2.97 Å [1 more As at 3.48 Å]", "As": "4 Ru at 2.44 Å and 5 Ag (1 at 2.58 and 4 at 3.01 Å)"}, "shortest_distances_of_other_pairs_Å": {"Ag–Ag": 3.39}, "lowest_mixture_of_other_formulas": [{"formula": "RuAs2", "space_group": "Pnnm", "share_of_atoms": 0.5, "formation_energy_eV_per_atom": -0.451, "structure_is_from": "the Materials Project"}, {"formula": "Ag", "share_of_atoms": 0.333}, {"formula": "Ru", "share_of_atoms": 0.167}], "energy_above_that_mixture_meV_per_atom": 83}, "notes_on_the_results": {"notes": ["Through its 4 As, Ru shares edges with 4 Ru and 4 Ag, and corners with 4 Ru (Ru–As–Ru 114°) and 12 Ag. Through its 5 As, Ag shares edges with 4 Ru and 8 Ag, and corners with 12 Ru and 4 Ag (Ag–As–Ag 149°).", "No lower state came from starting with parallel spins.", "Its electrons could fill whole bands, but these overlap the next by at least 1.35 eV."]}, "run_times": {"relaxation_and_ground_state": ["The learned potential PET-MAD, first guess at the structure, which DFT may not use (6 atoms): 16 s on 4 vCPUs (AMD EPYC).", "r²SCAN single point, 5 runs (6 atoms): from 6 s (288 k-points, light settings) to 14 s (288 k-points, spin-polarised, light settings) on 4 vCPUs (AMD EPYC), summing to 51 s.", "r²SCAN relaxation (6 atoms, 392 k-points, 5 steps): 23 s on 4 vCPUs (AMD EPYC).", "r²SCAN relaxation (6 atoms, 864 k-points, 4 steps): 6 s on 16 vCPUs (AMD EPYC).", "r²SCAN single point with band energies (6 atoms, 490 k-points, bands at 209 k-points): 15 s on 4 vCPUs (AMD EPYC).", "Together these used 8.6 vCPU-minutes."]}}